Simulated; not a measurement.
{"formula": "Pd5SnBi", "space_group": "P4/mmm", "property": "relaxed structure and formation energy", "method": {"name": "r²SCAN", "program": "dft", "known_error": "On alloys and other crystals with few anions or none in our tests, it missed measured formation enthalpies by 0.05 eV per atom and volumes by 1.5% on average. Its competing phases and elements may have used any of our builds. Put on one zero, their energies agreed within 0.13 meV per atom in nine of ten, but about one magnetic run in fifty ended in another state."}, "notes": ["A learned potential took the relaxation's first steps, and DFT finished it. No distortion of lower symmetry was looked for, except any that an order of spins or orbitals brings, so the crystal may be unstable against one.", "The values with spin–orbit coupling rest on a further run, with no atom moved. All the others leave it out. In our tests on four compounds of Pb, formation energies lay 0.12 eV per atom below measured enthalpies on average without the coupling, and 0.03 below with it.", "The hull is built from a list of measured and predicted phases of these elements, in the same method. Most of those were relaxed by a learned potential and then loosely by DFT, which in a few left the potential's cell as it was.", "In our tests the cohesive energies of 22 transition metals missed by 0.4 eV per atom on average, and a compound carries its elements' errors in proportion.", "Without spin–orbit coupling, which lowers free atoms of Tl, Pb, Bi and Po, the cohesive energy is too high.", "The states at the Fermi level are averaged over about 0.1 eV.", "A label such as Pd1 counts that element's sites, in the structure's order.", "The formation energy is relative to fcc Pd (ferromagnetic in r²SCAN, unlike the real metal; the moments lower that metal by about 10 meV per Pd atom), grey Sn and rhombohedral Bi.", "Our list of phases has no other structure of this formula, so none was compared.", "r²SCAN puts grey tin, the reference for Sn, about 0.1 eV per atom too far below white tin, the metal (against the real difference in Mehl et al., arXiv:2010.07168). So a metal's formation energy can be about 0.1 eV too high for each Sn atom, as our fit to measured intermetallics also finds, with a wide scatter. That changes its energy above the hull only where elemental Sn is a competing phase."], "values": {"formation_energy_eV_per_atom": -0.365, "energy_above_hull_meV_per_atom": 34, "cohesive_energy_eV_per_atom": 4.09, "band_gap_eV": 0.0, "states_at_fermi_level_per_eV_per_atom": 0.3, "unenhanced_sommerfeld_coefficient_mJ_per_K2_per_mol_of_atoms": 0.7, "density_g_per_cm3": 11.33, "volume_Å3_per_atom": 18.01, "magnetic_order": "none", "formation_energy_with_spin_orbit_eV_per_atom": -0.34, "band_gap_with_spin_orbit_eV": 0.0, "states_at_fermi_level_with_spin_orbit_per_eV_per_atom": 0.31, "dimensions_of_bonding": 3, "is_polar": false, "nearest_neighbours_Å": {"Pd–Bi": 2.78, "Pd–Pd": 2.82, "Pd–Sn": 2.82}, "neighbours": {"Pd1": "8 Pd at 2.82 Å and 4 Sn at 2.85 Å [cuboctahedron]", "Pd2": "2 Bi at 2.78 Å, 6 Pd (2 at 2.82 and 4 at 2.85 Å) and 2 Sn at 2.82 Å", "Sn": "12 Pd (8 at 2.82 and 4 at 2.85 Å) [cuboctahedron]", "Bi": "8 Pd at 2.78 Å [distorted cube]"}, "lowest_mixture_of_other_formulas": [{"formula": "Pd3Sn", "space_group": "Pm-3m", "share_of_atoms": 0.571, "formation_energy_eV_per_atom": -0.5, "structure_is_from": "the Materials Project"}, {"formula": "Pd5Bi2", "space_group": "C2/m", "share_of_atoms": 0.333, "formation_energy_eV_per_atom": -0.256, "structure_is_from": "the Materials Project"}, {"formula": "PdBi", "space_group": "P6_3/mmc", "share_of_atoms": 0.095, "formation_energy_eV_per_atom": -0.298, "structure_is_from": "the Materials Project"}], "energy_above_that_mixture_meV_per_atom": 34}, "structure": {"cell": {"a": 4.024, "c": 7.786}, "sites": [["Pd", "1a", 0, 0, 0], ["Pd", "4i", 0, 0.5, 0.2531], ["Sn", "1c", 0.5, 0.5, 0], ["Bi", "1b", 0, 0, 0.5]], "relaxed_in": "r²SCAN", "before_relaxation": {"source": "a calculated one from the Open Quantum Materials Database", "space_group": "P4/mmm", "cell": {"a": 4.075, "c": 7.684}, "sites": [["Pd", "1a", 0, 0, 0], ["Pd", "4i", 0, 0.5, 0.2546], ["Sn", "1c", 0.5, 0.5, 0], ["Bi", "1b", 0, 0, 0.5]]}}, "notes_on_the_results": {"notes": ["The relaxed crystal is itself among the listed phases, one built by analogy with a form of Pd₅SnP.", "No lower state came from starting with parallel spins."]}, "run_times": {"relaxation_and_ground_state": ["The learned potential PET-MAD, first guess at the structure, which DFT may not use (7 atoms): 11 s on 4 vCPUs (AMD EPYC).", "r²SCAN single point, 5 runs (7 atoms): from 8 s (294 k-points, light settings) to 17 s (720 k-points) on 4 vCPUs (AMD EPYC), summing to 58 s.", "r²SCAN relaxation (7 atoms, 294 k-points, 6 steps): 20 s on 4 vCPUs (AMD EPYC).", "r²SCAN single point with band energies (7 atoms, 384 k-points, bands at 160 k-points): 16 s on 4 vCPUs (AMD EPYC).", "r²SCAN single point with density of states (7 atoms, 144 k-points, 1,152-point k-mesh for the density of states): 16 s on 4 vCPUs (AMD EPYC).", "r²SCAN+SOC single point with density of states (7 atoms, 144 k-points, 1,152-point k-mesh for the density of states): 15 s on 16 vCPUs (AMD EPYC).", "Together these used 12 vCPU-minutes."]}}